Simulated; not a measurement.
{"material": "amorphous Ti₀.₈Ga₀.₂O₁.₆₃N₀.₁₈ on GaN", "family": "amorphous insulators on GaN and silicon carbide", "design": {"channel": "GaN", "host": "Ti", "guest": "Ga", "share": 0.2, "nitrogen": 0.1}, "what": "one periodic stack of amorphous Ti₀.₈Ga₀.₂O₁.₆₃N₀.₁₈ and GaN(0001), with two interfaces", "formula": "Ga128Ti32H18N128O73", "method": "Quenched from the melt with the learned potential PET-MAD, and partly relaxed in r²SCAN with the channel's inner planes held. The barriers use this stack's line-up, HSE06 edges for the channel, and dielectric-dependent PBE0 edges for the vibrating glass. The channel is two mirrored halves, whose backs are capped with hydrogen and face each other across a gap.", "check_against_measurements": {"summary": "Barriers for holes were compared with 18 photoemission values from three groups, mostly of simple oxides on GaN. A change of insulator within one group's values was 0.63 eV off, against 1.03 eV for predicting no change, but among the metal oxides alone it was hardly better than predicting no change. Barriers for electrons failed the same check (1.6 eV off, no better than no change), and oxynitrides, the interface's own dipole and the other properties are unchecked.", "properties": {"barrier for holes": {"bar": "missed, with an error in a change of 0.63 eV, where 0.5 was allowed and predicting no change gives 1.03", "least_change_taken_as_resolved": "0.65 eV"}}, "failed": {"barrier for electrons": "an error in a change of 1.63 eV, against a bar of 0.50 and 1.60 for predicting no change"}}, "known_limit": "Against 12 measured cases on GaN and SiC, ten of this method's conduction edges were within about 0.8 eV, as often high as low. MgO's was about 3 eV too low, and that of an oxide of Al and Ti 1.5 eV too high. So a change in the barrier for electrons between insulators was no better than predicting none.", "caveats": ["By our own rule, a cell is partly crystallised if its cations' strongest Bragg peak is over half a perfect crystal's. Glassy ones have 0.15 to 0.4 of it, and some lie between.", "The hybrid's gaps of these glasses can miss those of real films by about 2 eV either way. Silica's is 9.9 eV against a measured 8.9 (Afanas'ev and Stesmans, 2000), and MgO's barriers on GaN are 2.3 eV for holes and 0.1 for electrons, against a measured 1.2 and 2.8 (Supardan and colleagues, 2019)."], "against_photoemission": "This very pair wasn't compared. In the check's TiO₂ on GaN, the insulator's conduction edge over the channel's valence edge is 0.53 eV above one group's measured value, and the barrier for holes is 0.34 eV above one group's measured value. Nitrogen moves the valence edge, and this design may miss by another amount.", "quench_ps": 14.1, "partly_crystallised": false, "strongest_bragg_peak_of_the_cations": 0.211, "barriers_ev": {"electrons": 0.414, "holes": 0.734}, "r2scan_gap_at_one_k_point_ev": 2.322, "largest_force_left_ev_angstrom": 0.029, "structure_from_learned_potential": {"lattice_angstrom": [[9.567, 5.524, 0.0], [-9.567, 5.524, 0.0], [0.0, 0.0, 45.99]], "sites_fractional": [["Ga", 0.9981, 0.5003, 0.6095], ["Ga", 0.1608, 0.8353, 0.6098], ["Ga", 0.9979, 0.0006, 0.6103], ["Ga", 0.161, 0.3318, 0.6098], ["Ga", 0.3315, 0.6643, 0.6069], ["Ga", 0.3373, 0.171, 0.6157], ["Ga", 0.4948, 0.4983, 0.6069], ["Ga", 0.6618, 0.8271, 0.6093], ["Ga", 0.4937, 0.9979, 0.6117], ["Ga", 0.6653, 0.3342, 0.6088], ["Ga", 0.8254, 0.6636, 0.612], ["Ga", 0.827, 0.163, 0.6084], ["N", 0.1644, 0.6704, 0.5958], ["N", 0.3305, 0.0033, 0.5978], ["N", 0.1681, 0.1652, 0.5977], ["N", 0.3271, 0.4941, 0.594], ["N", 0.4983, 0.8342, 0.5957], ["N", 0.497, 0.3313, 0.5959], ["N", 0.6628, 0.6641, 0.5951], ["N", 0.8299, 0.9962, 0.5959], ["N", 0.6609, 0.1636, 0.5962], ["N", 0.8327, 0.5024, 0.5964], ["N", 0.9929, 0.8313, 0.5968], ["N", 0.9936, 0.3302, 0.5956], ["Ga", 0.1661, 0.6676, 0.5534], ["Ga", 0.3334, 0.0016, 0.5548], ["Ga", 0.1681, 0.1665, 0.5548], ["Ga", 0.3324, 0.4987, 0.5525], ["Ga", 0.5003, 0.8343, 0.5535], ["Ga", 0.4986, 0.3318, 0.5537], ["Ga", 0.6669, 0.6666, 0.5532], ["Ga", 0.8333, 0.9993, 0.5535], ["Ga", 0.6656, 0.1659, 0.5537], ["Ga", 0.8334, 0.5009, 0.5539], ["Ga", 0.9987, 0.8329, 0.5541], ["Ga", 0.9996, 0.333, 0.5534], ["N", 0.0, 0.5, 0.5397], ["N", 0.1667, 0.8333, 0.5397], ["N", 0.0, 0.0, 0.5397], ["N", 0.1667, 0.3333, 0.5397], ["N", 0.3333, 0.6667, 0.5397], ["N", 0.3333, 0.1667, 0.5397], ["N", 0.5, 0.5, 0.5397], ["N", 0.6667, 0.8333, 0.5397], ["N", 0.5, 0.0, 0.5397], ["N", 0.6667, 0.3333, 0.5397], ["N", 0.8333, 0.6667, 0.5397], ["N", 0.8333, 0.1667, 0.5397], ["Ga", 0.0, 0.5, 0.4971], ["Ga", 0.1667, 0.8333, 0.4971], ["Ga", 0.0, 0.0, 0.4971], ["Ga", 0.1667, 0.3333, 0.4971], ["Ga", 0.3333, 0.6667, 0.4971], ["Ga", 0.3333, 0.1667, 0.4971], ["Ga", 0.5, 0.5, 0.4971], ["Ga", 0.6667, 0.8333, 0.4971], ["Ga", 0.5, 0.0, 0.4971], ["Ga", 0.6667, 0.3333, 0.4971], ["Ga", 0.8333, 0.6667, 0.4971], ["Ga", 0.8333, 0.1667, 0.4971], ["N", 0.1667, 0.6667, 0.4832], ["N", 0.3333, 1.0, 0.4832], ["N", 0.1667, 0.1667, 0.4832], ["N", 0.3333, 0.5, 0.4832], ["N", 0.5, 0.8333, 0.4832], ["N", 0.5, 0.3333, 0.4832], ["N", 0.6667, 0.6667, 0.4832], ["N", 0.8333, 1.0, 0.4832], ["N", 0.6667, 0.1667, 0.4832], ["N", 0.8333, 0.5, 0.4832], ["N", 0.0, 0.8333, 0.4832], ["N", 1.0, 0.3333, 0.4832], ["Ga", 0.1667, 0.6667, 0.4407], ["Ga", 0.3333, 1.0, 0.4407], ["Ga", 0.1667, 0.1667, 0.4407], ["Ga", 0.3333, 0.5, 0.4407], ["Ga", 0.5, 0.8333, 0.4407], ["Ga", 0.5, 0.3333, 0.4407], ["Ga", 0.6667, 0.6667, 0.4407], ["Ga", 0.8333, 1.0, 0.4407], ["Ga", 0.6667, 0.1667, 0.4407], ["Ga", 0.8333, 0.5, 0.4407], ["Ga", 0.0, 0.8333, 0.4407], ["Ga", 1.0, 0.3333, 0.4407], ["N", 0.0, 0.5, 0.4267], ["N", 0.1667, 0.8333, 0.4267], ["N", 0.0, 0.0, 0.4267], ["N", 0.1667, 0.3333, 0.4267], ["N", 0.3333, 0.6667, 0.4267], ["N", 0.3333, 0.1667, 0.4267], ["N", 0.5, 0.5, 0.4267], ["N", 0.6667, 0.8333, 0.4267], ["N", 0.5, 0.0, 0.4267], ["N", 0.6667, 0.3333, 0.4267], ["N", 0.8333, 0.6667, 0.4267], ["N", 0.8333, 0.1667, 0.4267], ["Ga", 0.0, 0.5, 0.3842], ["Ga", 0.1667, 0.8333, 0.3842], ["Ga", 0.0, 0.0, 0.3842], ["Ga", 0.1667, 0.3333, 0.3842], ["Ga", 0.3333, 0.6667, 0.3842], ["Ga", 0.3333, 0.1667, 0.3842], ["Ga", 0.5, 0.5, 0.3842], ["Ga", 0.6667, 0.8333, 0.3842], ["Ga", 0.5, 0.0, 0.3842], ["Ga", 0.6667, 0.3333, 0.3842], ["Ga", 0.8333, 0.6667, 0.3842], ["Ga", 0.8333, 0.1667, 0.3842], ["N", 0.1667, 0.6667, 0.3703], ["N", 0.3333, 1.0, 0.3703], ["N", 0.1667, 0.1667, 0.3703], ["N", 0.3333, 0.5, 0.3703], ["N", 0.5, 0.8333, 0.3703], ["N", 0.5, 0.3333, 0.3703], ["N", 0.6667, 0.6667, 0.3703], ["N", 0.8333, 1.0, 0.3703], ["N", 0.6667, 0.1667, 0.3703], ["N", 0.8333, 0.5, 0.3703], ["N", 0.0, 0.8333, 0.3703], ["N", 1.0, 0.3333, 0.3703], ["H", 0.3333, 1.0, 0.3481], ["H", 0.1667, 0.1667, 0.3481], ["H", 0.3333, 0.5, 0.3481], ["H", 0.5, 0.8333, 0.3481], ["H", 0.6667, 0.6667, 0.3481], ["H", 0.6667, 0.1667, 0.3481], ["H", 0.8333, 0.5, 0.3481], ["H", 0.0, 0.8333, 0.3481], ["H", 1.0, 0.3333, 0.3481], ["Ga", 0.9995, 0.5033, 0.9995], ["Ga", 0.1677, 0.8306, 0.0019], ["Ga", 0.0023, 0.9986, 0.9993], ["Ga", 0.1607, 0.332, 0.0022], ["Ga", 0.3319, 0.6655, 0.0012], ["Ga", 0.3326, 0.1668, 0.0007], ["Ga", 0.4959, 0.4995, 0.9996], ["Ga", 0.6619, 0.834, 0.9977], ["Ga", 0.4996, 0.0039, 0.0011], ["Ga", 0.6674, 0.3366, 0.001], ["Ga", 0.832, 0.6674, 0.001], ["Ga", 0.8316, 0.1695, 0.9992], ["N", 0.1653, 0.6644, 0.0148], ["N", 0.3327, 0.0006, 0.015], ["N", 0.165, 0.1666, 0.0143], ["N", 0.3312, 0.4984, 0.0147], ["N", 0.4978, 0.835, 0.0141], ["N", 0.4998, 0.3352, 0.0139], ["N", 0.663, 0.668, 0.0127], ["N", 0.8334, 0.0003, 0.0116], ["N", 0.6666, 0.1695, 0.0144], ["N", 0.8331, 0.5011, 0.0147], ["N", 0.9997, 0.832, 0.0144], ["N", 0.9952, 0.3353, 0.0145], ["Ga", 0.1663, 0.6659, 0.0569], ["Ga", 0.3336, 0.0002, 0.0569], ["Ga", 0.1664, 0.1663, 0.0566], ["Ga", 0.3335, 0.4999, 0.0568], ["Ga", 0.5001, 0.8336, 0.0563], ["Ga", 0.5001, 0.3338, 0.0564], ["Ga", 0.6658, 0.667, 0.0558], ["Ga", 0.8334, 1.0, 0.0553], ["Ga", 0.6671, 0.1673, 0.0566], ["Ga", 0.8338, 0.5001, 0.0567], ["Ga", 0.0, 0.8332, 0.0566], ["Ga", 0.9989, 0.3338, 0.0566], ["N", 0.0, 0.5, 0.0704], ["N", 0.1667, 0.8333, 0.0704], ["N", 0.0, 0.0, 0.0704], ["N", 0.1667, 0.3333, 0.0704], ["N", 0.3333, 0.6667, 0.0704], ["N", 0.3333, 0.1667, 0.0704], ["N", 0.5, 0.5, 0.0704], ["N", 0.6667, 0.8333, 0.0704], ["N", 0.5, 0.0, 0.0704], ["N", 0.6667, 0.3333, 0.0704], ["N", 0.8333, 0.6667, 0.0704], ["N", 0.8333, 0.1667, 0.0704], ["Ga", 0.0, 0.5, 0.1129], ["Ga", 0.1667, 0.8333, 0.1129], ["Ga", 0.0, 0.0, 0.1129], ["Ga", 0.1667, 0.3333, 0.1129], ["Ga", 0.3333, 0.6667, 0.1129], ["Ga", 0.3333, 0.1667, 0.1129], ["Ga", 0.5, 0.5, 0.1129], ["Ga", 0.6667, 0.8333, 0.1129], ["Ga", 0.5, 0.0, 0.1129], ["Ga", 0.6667, 0.3333, 0.1129], ["Ga", 0.8333, 0.6667, 0.1129], ["Ga", 0.8333, 0.1667, 0.1129], ["N", 0.1667, 0.6667, 0.1269], ["N", 0.3333, 1.0, 0.1269], ["N", 0.1667, 0.1667, 0.1269], ["N", 0.3333, 0.5, 0.1269], ["N", 0.5, 0.8333, 0.1269], ["N", 0.5, 0.3333, 0.1269], ["N", 0.6667, 0.6667, 0.1269], ["N", 0.8333, 1.0, 0.1269], ["N", 0.6667, 0.1667, 0.1269], ["N", 0.8333, 0.5, 0.1269], ["N", 0.0, 0.8333, 0.1269], ["N", 1.0, 0.3333, 0.1269], ["Ga", 0.1667, 0.6667, 0.1694], ["Ga", 0.3333, 1.0, 0.1694], ["Ga", 0.1667, 0.1667, 0.1694], ["Ga", 0.3333, 0.5, 0.1694], ["Ga", 0.5, 0.8333, 0.1694], ["Ga", 0.5, 0.3333, 0.1694], ["Ga", 0.6667, 0.6667, 0.1694], ["Ga", 0.8333, 1.0, 0.1694], ["Ga", 0.6667, 0.1667, 0.1694], ["Ga", 0.8333, 0.5, 0.1694], ["Ga", 0.0, 0.8333, 0.1694], ["Ga", 1.0, 0.3333, 0.1694], ["N", 0.0, 0.5, 0.1833], ["N", 0.1667, 0.8333, 0.1833], ["N", 0.0, 0.0, 0.1833], ["N", 0.1667, 0.3333, 0.1833], ["N", 0.3333, 0.6667, 0.1833], ["N", 0.3333, 0.1667, 0.1833], ["N", 0.5, 0.5, 0.1833], ["N", 0.6667, 0.8333, 0.1833], ["N", 0.5, 0.0, 0.1833], ["N", 0.6667, 0.3333, 0.1833], ["N", 0.8333, 0.6667, 0.1833], ["N", 0.8333, 0.1667, 0.1833], ["Ga", 0.0, 0.5, 0.2259], ["Ga", 0.1667, 0.8333, 0.2259], ["Ga", 0.0, 0.0, 0.2259], ["Ga", 0.1667, 0.3333, 0.2259], ["Ga", 0.3333, 0.6667, 0.2259], ["Ga", 0.3333, 0.1667, 0.2259], ["Ga", 0.5, 0.5, 0.2259], ["Ga", 0.6667, 0.8333, 0.2259], ["Ga", 0.5, 0.0, 0.2259], ["Ga", 0.6667, 0.3333, 0.2259], ["Ga", 0.8333, 0.6667, 0.2259], ["Ga", 0.8333, 0.1667, 0.2259], ["N", 0.1667, 0.6667, 0.2398], ["N", 0.3333, 1.0, 0.2398], ["N", 0.1667, 0.1667, 0.2398], ["N", 0.3333, 0.5, 0.2398], ["N", 0.5, 0.8333, 0.2398], ["N", 0.5, 0.3333, 0.2398], ["N", 0.6667, 0.6667, 0.2398], ["N", 0.8333, 1.0, 0.2398], ["N", 0.6667, 0.1667, 0.2398], ["N", 0.8333, 0.5, 0.2398], ["N", 0.0, 0.8333, 0.2398], ["N", 1.0, 0.3333, 0.2398], ["H", 0.3333, 1.0, 0.262], ["H", 0.1667, 0.1667, 0.262], ["H", 0.3333, 0.5, 0.262], ["H", 0.5, 0.8333, 0.262], ["H", 0.6667, 0.6667, 0.262], ["H", 0.6667, 0.1667, 0.262], ["H", 0.8333, 0.5, 0.262], ["H", 0.0, 0.8333, 0.262], ["H", 1.0, 0.3333, 0.262], ["O", 0.1359, 0.338, 0.9627], ["Ti", 0.1737, 0.185, 0.8857], ["O", 0.3565, 0.6901, 0.738], ["O", 0.7326, 0.1806, 0.8069], ["N", 0.3737, 0.2085, 0.658], ["O", 0.2345, 0.2361, 0.7954], ["O", 0.9628, 0.137, 0.7859], ["O", 0.5311, 0.0298, 0.9609], ["O", 0.5667, 0.1304, 0.8634], ["O", 0.8809, 0.9064, 0.8193], ["O", 0.4524, 0.2305, 0.7257], ["N", 0.3352, 0.153, 0.9597], ["Ti", 0.3879, 0.428, 0.8558], ["Ti", 0.8349, 0.5168, 0.9409], ["Ti", 0.1845, 0.9839, 0.9439], ["N", 0.3502, 0.2418, 0.8623], ["O", 0.6274, 0.834, 0.9585], ["O", 0.8424, 0.341, 0.9167], ["Ga", 0.9884, 0.1647, 0.6656], ["Ti", 0.0989, 0.5702, 0.8166], ["O", 0.116, 0.4105, 0.8023], ["Ti", 0.6458, 0.9703, 0.6653], ["O", 0.6303, 0.0814, 0.7526], ["Ti", 0.305, 0.0651, 0.7366], ["O", 0.6762, 0.3542, 0.9597], ["O", 0.1864, 0.3391, 0.8645], ["Ti", 0.0655, 0.3532, 0.7277], ["Ti", 0.6408, 0.0527, 0.8397], ["Ga", 0.3124, 0.904, 0.6708], ["N", 0.4892, 0.9883, 0.6537], ["Ti", 0.2219, 0.7183, 0.7222], ["O", 0.0823, 0.7263, 0.8053], ["Ti", 0.9292, 0.7296, 0.74], ["O", 0.3666, 0.8056, 0.9169], ["O", 0.9107, 0.4456, 0.8023], ["O", 0.2888, 0.926, 0.7111], ["O", 0.7667, 0.5565, 0.7423], ["O", 0.7845, 0.6149, 0.8047], ["O", 0.7373, 0.7649, 0.8727], ["Ti", 0.7439, 0.1488, 0.7229], ["O", 0.3705, 0.5989, 0.8679], ["N", 0.161, 0.5038, 0.9176], ["O", 0.5969, 0.4512, 0.6961], ["O", 0.6551, 0.0439, 0.9139], ["Ga", 0.5447, 0.122, 0.7815], ["O", 0.4546, 0.4686, 0.9594], ["O", 0.8072, 0.0828, 0.8556], ["O", 0.6432, 0.8137, 0.6503], ["O", 0.9585, 0.8184, 0.7064], ["O", 0.3485, 0.0159, 0.7699], ["Ti", 0.7365, 0.4319, 0.8088], ["Ga", 0.1819, 0.4986, 0.8779], ["O", 0.0991, 0.7566, 0.9083], ["Ti", 0.2, 0.6927, 0.9325], ["O", 0.3201, 0.6199, 0.645], ["O", 0.0267, 0.0074, 0.8702], ["Ti", 0.0734, 0.052, 0.7825], ["Ti", 0.1016, 0.8657, 0.8777], ["O", 0.4103, 0.5196, 0.8176], ["O", 0.479, 0.4848, 0.7538], ["O", 0.8139, 0.1247, 0.6492], ["Ti", 0.1751, 0.5237, 0.6675], ["Ti", 0.4172, 0.5702, 0.7253], ["O", 0.1427, 0.9713, 0.8089], ["Ti", 0.6385, 0.6231, 0.6717], ["O", 0.3169, 0.6443, 0.9615], ["Ti", 0.9418, 0.7796, 0.8118], ["N", 0.81, 0.6841, 0.6529], ["Ti", 0.5354, 0.275, 0.8708], ["Ga", 0.3231, 0.3461, 0.6656], ["O", 0.6748, 0.2303, 0.7014], ["Ti", 0.9982, 0.3143, 0.9325], ["Ti", 0.4405, 0.3081, 0.9376], ["O", 0.6696, 0.3393, 0.6484], ["O", 0.5486, 0.2609, 0.9121], ["Ti", 0.9133, 0.2684, 0.7908], ["O", 0.1981, 0.8334, 0.9617], ["O", 0.0257, 0.4996, 0.6487], ["O", 0.6019, 0.3183, 0.7783], ["O", 0.5744, 0.6746, 0.7052], ["O", 0.6836, 0.9826, 0.7027], ["O", 0.5862, 0.865, 0.8373], ["O", 0.8252, 0.645, 0.9615], ["Ti", 0.5376, 0.8994, 0.937], ["O", 0.0791, 0.543, 0.854], ["O", 0.3037, 0.4504, 0.6966], ["Ti", 0.8405, 0.9362, 0.8556], ["O", 0.3104, 0.3264, 0.916], ["O", 0.4927, 0.5056, 0.6478], ["O", 0.9472, 0.8472, 0.7705], ["O", 0.2004, 0.0325, 0.9052], ["O", 0.2185, 0.406, 0.7504], ["O", 0.0791, 0.7046, 0.7443], ["Ti", 0.2772, 0.4041, 0.7886], ["Ti", 0.5582, 0.2804, 0.6782], ["N", 0.6885, 0.4145, 0.8467], ["O", 0.9923, 0.0049, 0.6522], ["O", 0.4649, 0.0092, 0.8142], ["O", 0.9979, 0.531, 0.9587], ["O", 0.0404, 0.9824, 0.9607], ["O", 0.0985, 0.5098, 0.7105], ["O", 0.549, 0.4906, 0.8768], ["O", 0.8338, 0.2024, 0.9595], ["O", 0.1494, 0.8644, 0.6505], ["O", 0.243, 0.7186, 0.6832], ["Ga", 0.4292, 0.6995, 0.8339], ["O", 0.9054, 0.298, 0.7508], ["Ti", 0.7466, 0.5999, 0.8709], ["Ti", 0.5871, 0.4142, 0.7413], ["Ti", 0.2674, 0.8974, 0.814], ["O", 0.9457, 0.7384, 0.8543], ["O", 0.0284, 0.2071, 0.9097], ["O", 0.2402, 0.8927, 0.8533], ["Ti", 0.6884, 0.2015, 0.9332], ["Ga", 0.2941, 0.4748, 0.9423], ["O", 0.2939, 0.7167, 0.8137], ["Ga", 0.9771, 0.8366, 0.667], ["N", 0.1498, 0.3258, 0.6514], ["O", 0.7999, 0.5664, 0.9047], ["O", 0.1514, 0.0799, 0.7465], ["O", 0.9626, 0.2018, 0.7039]]}, "structure_after_r2scan": {"lattice_angstrom": [[9.567, 5.524, 0.0], [-9.567, 5.524, 0.0], [0.0, 0.0, 45.99]], "sites_fractional": [["Ga", 0.0002, 0.5002, 0.6095], ["Ga", 0.1631, 0.8358, 0.6098], ["Ga", 0.9997, 0.0004, 0.6103], ["Ga", 0.1634, 0.3317, 0.6099], ["Ga", 0.3331, 0.664, 0.6072], ["Ga", 0.3399, 0.1708, 0.6157], ["Ga", 0.4972, 0.4986, 0.607], ["Ga", 0.6637, 0.8276, 0.6093], ["Ga", 0.4957, 0.9971, 0.6118], ["Ga", 0.6673, 0.3339, 0.6089], ["Ga", 0.8278, 0.6641, 0.612], ["Ga", 0.8294, 0.1634, 0.6085], ["N", 0.1663, 0.6704, 0.5959], ["N", 0.3327, 0.0031, 0.5978], ["N", 0.17, 0.1652, 0.5977], ["N", 0.3293, 0.4944, 0.5941], ["N", 0.4999, 0.8336, 0.5957], ["N", 0.4993, 0.3316, 0.596], ["N", 0.6649, 0.6645, 0.5952], ["N", 0.8318, 0.9965, 0.5959], ["N", 0.663, 0.1635, 0.5963], ["N", 0.8347, 0.5024, 0.5965], ["N", 0.9952, 0.8317, 0.5967], ["N", 0.996, 0.3304, 0.5957], ["Ga", 0.1664, 0.6676, 0.5535], ["Ga", 0.3338, 0.0017, 0.5547], ["Ga", 0.1684, 0.1665, 0.5548], ["Ga", 0.3325, 0.4987, 0.5526], ["Ga", 0.5005, 0.8342, 0.5535], ["Ga", 0.4989, 0.3318, 0.5538], ["Ga", 0.6671, 0.6667, 0.5532], ["Ga", 0.8335, 0.9993, 0.5535], ["Ga", 0.6658, 0.1658, 0.5538], ["Ga", 0.8337, 0.501, 0.5539], ["Ga", 0.9989, 0.833, 0.5541], ["Ga", 0.9998, 0.333, 0.5534], ["N", 0.0, 0.5, 0.5397], ["N", 0.1667, 0.8333, 0.5397], ["N", 0.0, 0.0, 0.5397], ["N", 0.1667, 0.3333, 0.5397], ["N", 0.3333, 0.6667, 0.5397], ["N", 0.3333, 0.1667, 0.5397], ["N", 0.5, 0.5, 0.5397], ["N", 0.6667, 0.8333, 0.5397], ["N", 0.5, 0.0, 0.5397], ["N", 0.6667, 0.3333, 0.5397], ["N", 0.8333, 0.6667, 0.5397], ["N", 0.8333, 0.1667, 0.5397], ["Ga", 0.0, 0.5, 0.4971], ["Ga", 0.1667, 0.8333, 0.4971], ["Ga", 0.0, 0.0, 0.4971], ["Ga", 0.1667, 0.3333, 0.4971], ["Ga", 0.3333, 0.6667, 0.4971], ["Ga", 0.3333, 0.1667, 0.4971], ["Ga", 0.5, 0.5, 0.4971], ["Ga", 0.6667, 0.8333, 0.4971], ["Ga", 0.5, 0.0, 0.4971], ["Ga", 0.6667, 0.3333, 0.4971], ["Ga", 0.8333, 0.6667, 0.4971], ["Ga", 0.8333, 0.1667, 0.4971], ["N", 0.1667, 0.6667, 0.4832], ["N", 0.3333, 1.0, 0.4832], ["N", 0.1667, 0.1667, 0.4832], ["N", 0.3333, 0.5, 0.4832], ["N", 0.5, 0.8333, 0.4832], ["N", 0.5, 0.3333, 0.4832], ["N", 0.6667, 0.6667, 0.4832], ["N", 0.8333, 1.0, 0.4832], ["N", 0.6667, 0.1667, 0.4832], ["N", 0.8333, 0.5, 0.4832], ["N", 0.0, 0.8333, 0.4832], ["N", 1.0, 0.3333, 0.4832], ["Ga", 0.1667, 0.6667, 0.4407], ["Ga", 0.3333, 1.0, 0.4407], ["Ga", 0.1667, 0.1667, 0.4407], ["Ga", 0.3333, 0.5, 0.4407], ["Ga", 0.5, 0.8333, 0.4407], ["Ga", 0.5, 0.3333, 0.4407], ["Ga", 0.6667, 0.6667, 0.4407], ["Ga", 0.8333, 1.0, 0.4407], ["Ga", 0.6667, 0.1667, 0.4407], ["Ga", 0.8333, 0.5, 0.4407], ["Ga", 0.0, 0.8333, 0.4407], ["Ga", 1.0, 0.3333, 0.4407], ["N", 0.0, 0.5, 0.4267], ["N", 0.1667, 0.8333, 0.4267], ["N", 0.0, 0.0, 0.4267], ["N", 0.1667, 0.3333, 0.4267], ["N", 0.3333, 0.6667, 0.4267], ["N", 0.3333, 0.1667, 0.4267], ["N", 0.5, 0.5, 0.4267], ["N", 0.6667, 0.8333, 0.4267], ["N", 0.5, 0.0, 0.4267], ["N", 0.6667, 0.3333, 0.4267], ["N", 0.8333, 0.6667, 0.4267], ["N", 0.8333, 0.1667, 0.4267], ["Ga", 0.0, 0.5, 0.3842], ["Ga", 0.1667, 0.8333, 0.3842], ["Ga", 0.0, 0.0, 0.3842], ["Ga", 0.1667, 0.3333, 0.3842], ["Ga", 0.3333, 0.6667, 0.3842], ["Ga", 0.3333, 0.1667, 0.3842], ["Ga", 0.5, 0.5, 0.3842], ["Ga", 0.6667, 0.8333, 0.3842], ["Ga", 0.5, 0.0, 0.3842], ["Ga", 0.6667, 0.3333, 0.3842], ["Ga", 0.8333, 0.6667, 0.3842], ["Ga", 0.8333, 0.1667, 0.3842], ["N", 0.1667, 0.6667, 0.3703], ["N", 0.3333, 1.0, 0.3703], ["N", 0.1667, 0.1667, 0.3703], ["N", 0.3333, 0.5, 0.3703], ["N", 0.5, 0.8333, 0.3703], ["N", 0.5, 0.3333, 0.3703], ["N", 0.6667, 0.6667, 0.3703], ["N", 0.8333, 1.0, 0.3703], ["N", 0.6667, 0.1667, 0.3703], ["N", 0.8333, 0.5, 0.3703], ["N", 0.0, 0.8333, 0.3703], ["N", 1.0, 0.3333, 0.3703], ["H", 0.3333, 1.0, 0.3481], ["H", 0.1667, 0.1667, 0.3481], ["H", 0.3333, 0.5, 0.3481], ["H", 0.5, 0.8333, 0.3481], ["H", 0.6667, 0.6667, 0.3481], ["H", 0.6667, 0.1667, 0.3481], ["H", 0.8333, 0.5, 0.3481], ["H", 0.0, 0.8333, 0.3481], ["H", 1.0, 0.3333, 0.3481], ["Ga", 0.0027, 0.5047, 0.9995], ["Ga", 0.1707, 0.8315, 0.0017], ["Ga", 0.0058, 0.9992, 0.9989], ["Ga", 0.1632, 0.3329, 0.0019], ["Ga", 0.3341, 0.6656, 0.0014], ["Ga", 0.3355, 0.1677, 0.0006], ["Ga", 0.4984, 0.4997, 0.9997], ["Ga", 0.6647, 0.8345, 0.9977], ["Ga", 0.5025, 0.0046, 0.0006], ["Ga", 0.6707, 0.3373, 0.0007], ["Ga", 0.8342, 0.6678, 0.0007], ["Ga", 0.8351, 0.1708, 0.999], ["N", 0.168, 0.6655, 0.0149], ["N", 0.3357, 0.0014, 0.0148], ["N", 0.1679, 0.1676, 0.0141], ["N", 0.3337, 0.4986, 0.0147], ["N", 0.5006, 0.8359, 0.0138], ["N", 0.5031, 0.3358, 0.0139], ["N", 0.6655, 0.6685, 0.0127], ["N", 0.8366, 0.0013, 0.0114], ["N", 0.6695, 0.1701, 0.0141], ["N", 0.836, 0.5019, 0.0146], ["N", 0.0023, 0.8323, 0.0142], ["N", 0.9982, 0.3366, 0.0143], ["Ga", 0.1664, 0.666, 0.0569], ["Ga", 0.3341, 0.0003, 0.0568], ["Ga", 0.1667, 0.1665, 0.0564], ["Ga", 0.3336, 0.4998, 0.0568], ["Ga", 0.5003, 0.8339, 0.0562], ["Ga", 0.5005, 0.3338, 0.0564], ["Ga", 0.6662, 0.6671, 0.0558], ["Ga", 0.8338, 0.0002, 0.0552], ["Ga", 0.6673, 0.1673, 0.0564], ["Ga", 0.8341, 0.5002, 0.0566], ["Ga", 0.0002, 0.8332, 0.0565], ["Ga", 0.9992, 0.334, 0.0565], ["N", 0.0, 0.5, 0.0704], ["N", 0.1667, 0.8333, 0.0704], ["N", 0.0, 0.0, 0.0704], ["N", 0.1667, 0.3333, 0.0704], ["N", 0.3333, 0.6667, 0.0704], ["N", 0.3333, 0.1667, 0.0704], ["N", 0.5, 0.5, 0.0704], ["N", 0.6667, 0.8333, 0.0704], ["N", 0.5, 0.0, 0.0704], ["N", 0.6667, 0.3333, 0.0704], ["N", 0.8333, 0.6667, 0.0704], ["N", 0.8333, 0.1667, 0.0704], ["Ga", 0.0, 0.5, 0.1129], ["Ga", 0.1667, 0.8333, 0.1129], ["Ga", 0.0, 0.0, 0.1129], ["Ga", 0.1667, 0.3333, 0.1129], ["Ga", 0.3333, 0.6667, 0.1129], ["Ga", 0.3333, 0.1667, 0.1129], ["Ga", 0.5, 0.5, 0.1129], ["Ga", 0.6667, 0.8333, 0.1129], ["Ga", 0.5, 0.0, 0.1129], ["Ga", 0.6667, 0.3333, 0.1129], ["Ga", 0.8333, 0.6667, 0.1129], ["Ga", 0.8333, 0.1667, 0.1129], ["N", 0.1667, 0.6667, 0.1269], ["N", 0.3333, 1.0, 0.1269], ["N", 0.1667, 0.1667, 0.1269], ["N", 0.3333, 0.5, 0.1269], ["N", 0.5, 0.8333, 0.1269], ["N", 0.5, 0.3333, 0.1269], ["N", 0.6667, 0.6667, 0.1269], ["N", 0.8333, 1.0, 0.1269], ["N", 0.6667, 0.1667, 0.1269], ["N", 0.8333, 0.5, 0.1269], ["N", 0.0, 0.8333, 0.1269], ["N", 1.0, 0.3333, 0.1269], ["Ga", 0.1667, 0.6667, 0.1694], ["Ga", 0.3333, 1.0, 0.1694], ["Ga", 0.1667, 0.1667, 0.1694], ["Ga", 0.3333, 0.5, 0.1694], ["Ga", 0.5, 0.8333, 0.1694], ["Ga", 0.5, 0.3333, 0.1694], ["Ga", 0.6667, 0.6667, 0.1694], ["Ga", 0.8333, 1.0, 0.1694], ["Ga", 0.6667, 0.1667, 0.1694], ["Ga", 0.8333, 0.5, 0.1694], ["Ga", 0.0, 0.8333, 0.1694], ["Ga", 1.0, 0.3333, 0.1694], ["N", 0.0, 0.5, 0.1833], ["N", 0.1667, 0.8333, 0.1833], ["N", 0.0, 0.0, 0.1833], ["N", 0.1667, 0.3333, 0.1833], ["N", 0.3333, 0.6667, 0.1833], ["N", 0.3333, 0.1667, 0.1833], ["N", 0.5, 0.5, 0.1833], ["N", 0.6667, 0.8333, 0.1833], ["N", 0.5, 0.0, 0.1833], ["N", 0.6667, 0.3333, 0.1833], ["N", 0.8333, 0.6667, 0.1833], ["N", 0.8333, 0.1667, 0.1833], ["Ga", 0.0, 0.5, 0.2259], ["Ga", 0.1667, 0.8333, 0.2259], ["Ga", 0.0, 0.0, 0.2259], ["Ga", 0.1667, 0.3333, 0.2259], ["Ga", 0.3333, 0.6667, 0.2259], ["Ga", 0.3333, 0.1667, 0.2259], ["Ga", 0.5, 0.5, 0.2259], ["Ga", 0.6667, 0.8333, 0.2259], ["Ga", 0.5, 0.0, 0.2259], ["Ga", 0.6667, 0.3333, 0.2259], ["Ga", 0.8333, 0.6667, 0.2259], ["Ga", 0.8333, 0.1667, 0.2259], ["N", 0.1667, 0.6667, 0.2398], ["N", 0.3333, 1.0, 0.2398], ["N", 0.1667, 0.1667, 0.2398], ["N", 0.3333, 0.5, 0.2398], ["N", 0.5, 0.8333, 0.2398], ["N", 0.5, 0.3333, 0.2398], ["N", 0.6667, 0.6667, 0.2398], ["N", 0.8333, 1.0, 0.2398], ["N", 0.6667, 0.1667, 0.2398], ["N", 0.8333, 0.5, 0.2398], ["N", 0.0, 0.8333, 0.2398], ["N", 1.0, 0.3333, 0.2398], ["H", 0.3333, 1.0, 0.262], ["H", 0.1667, 0.1667, 0.262], ["H", 0.3333, 0.5, 0.262], ["H", 0.5, 0.8333, 0.262], ["H", 0.6667, 0.6667, 0.262], ["H", 0.6667, 0.1667, 0.262], ["H", 0.8333, 0.5, 0.262], ["H", 0.0, 0.8333, 0.262], ["H", 1.0, 0.3333, 0.262], ["O", 0.1418, 0.3384, 0.9623], ["Ti", 0.1876, 0.1905, 0.8858], ["O", 0.3641, 0.689, 0.7373], ["O", 0.7489, 0.186, 0.8066], ["N", 0.3794, 0.2084, 0.6581], ["O", 0.2522, 0.2437, 0.796], ["O", 0.9819, 0.1469, 0.7859], ["O", 0.5385, 0.0314, 0.9605], ["O", 0.5901, 0.1423, 0.8632], ["O", 0.9099, 0.9218, 0.8182], ["O", 0.464, 0.2328, 0.7259], ["N", 0.3459, 0.154, 0.9596], ["Ti", 0.4068, 0.4351, 0.8556], ["Ti", 0.8436, 0.5202, 0.9408], ["Ti", 0.1942, 0.9857, 0.9438], ["N", 0.3667, 0.2466, 0.8619], ["O", 0.6344, 0.8342, 0.9585], ["O", 0.8518, 0.3436, 0.9165], ["Ga", 0.9928, 0.1649, 0.6656], ["Ti", 0.1184, 0.576, 0.8163], ["O", 0.1356, 0.4199, 0.8018], ["Ti", 0.6515, 0.9719, 0.6654], ["O", 0.6433, 0.0842, 0.7527], ["Ti", 0.317, 0.0672, 0.7371], ["O", 0.6842, 0.3563, 0.9596], ["O", 0.2065, 0.3469, 0.8646], ["Ti", 0.0746, 0.3511, 0.7279], ["Ti", 0.6602, 0.0603, 0.8395], ["Ga", 0.3164, 0.9061, 0.671], ["N", 0.4923, 0.985, 0.6537], ["Ti", 0.2281, 0.7167, 0.722], ["O", 0.102, 0.7332, 0.8049], ["Ti", 0.9401, 0.733, 0.7401], ["O", 0.3777, 0.8049, 0.9171], ["O", 0.9276, 0.4517, 0.8025], ["O", 0.2965, 0.926, 0.7115], ["O", 0.7756, 0.5612, 0.7421], ["O", 0.8046, 0.623, 0.8039], ["O", 0.7501, 0.7672, 0.8698], ["Ti", 0.754, 0.1491, 0.7226], ["O", 0.3898, 0.6061, 0.8677], ["N", 0.1709, 0.5053, 0.9173], ["O", 0.604, 0.4512, 0.6961], ["O", 0.6656, 0.047, 0.9136], ["Ga", 0.5601, 0.1273, 0.7815], ["O", 0.4606, 0.4676, 0.9596], ["O", 0.8284, 0.0898, 0.8546], ["O", 0.648, 0.8153, 0.6502], ["O", 0.9703, 0.8233, 0.7067], ["O", 0.3648, 0.0197, 0.77], ["Ti", 0.7535, 0.4402, 0.8078], ["Ga", 0.2011, 0.5063, 0.8779], ["O", 0.114, 0.7614, 0.9084], ["Ti", 0.2104, 0.694, 0.9328], ["O", 0.3248, 0.6213, 0.6453], ["O", 0.0427, 0.0131, 0.8701], ["Ti", 0.0888, 0.057, 0.7838], ["Ti", 0.119, 0.8715, 0.8779], ["O", 0.4295, 0.5266, 0.8174], ["O", 0.4879, 0.4865, 0.7542], ["O", 0.8184, 0.126, 0.6491], ["Ti", 0.1783, 0.5239, 0.6674], ["Ti", 0.4269, 0.5711, 0.725], ["O", 0.1639, 0.9778, 0.8095], ["Ti", 0.6433, 0.6233, 0.6715], ["O", 0.319, 0.6415, 0.9619], ["Ti", 0.9636, 0.7855, 0.8118], ["N", 0.815, 0.6847, 0.653], ["Ti", 0.5516, 0.2823, 0.8708], ["Ga", 0.328, 0.3457, 0.6657], ["O", 0.6841, 0.23, 0.701], ["Ti", 0.0064, 0.3162, 0.9319], ["Ti", 0.4502, 0.3098, 0.9375], ["O", 0.6742, 0.3398, 0.6484], ["O", 0.5588, 0.2624, 0.9122], ["Ti", 0.9302, 0.2762, 0.7908], ["O", 0.2073, 0.8359, 0.9618], ["O", 0.0293, 0.4993, 0.6486], ["O", 0.6171, 0.3233, 0.778], ["O", 0.5853, 0.6766, 0.7052], ["O", 0.6895, 0.9811, 0.7027], ["O", 0.606, 0.8729, 0.8361], ["O", 0.8293, 0.646, 0.9612], ["Ti", 0.5486, 0.9029, 0.9366], ["O", 0.0981, 0.5493, 0.8537], ["O", 0.3149, 0.4508, 0.6966], ["Ti", 0.8596, 0.9425, 0.8544], ["O", 0.319, 0.3282, 0.9165], ["O", 0.4969, 0.5053, 0.6478], ["O", 0.968, 0.8525, 0.7706], ["O", 0.2136, 0.0373, 0.9052], ["O", 0.2286, 0.4034, 0.7499], ["O", 0.0845, 0.6996, 0.7441], ["Ti", 0.2962, 0.4103, 0.7878], ["Ti", 0.5638, 0.2806, 0.6783], ["N", 0.7033, 0.4243, 0.8459], ["O", 0.9951, 0.0045, 0.6521], ["O", 0.4826, 0.0175, 0.8147], ["O", 0.0053, 0.5343, 0.9587], ["O", 0.0506, 0.9848, 0.9607], ["O", 0.1077, 0.5072, 0.7102], ["O", 0.5634, 0.4913, 0.8781], ["O", 0.8414, 0.2053, 0.9593], ["O", 0.153, 0.8652, 0.6505], ["O", 0.2435, 0.7187, 0.6829], ["Ga", 0.4496, 0.706, 0.8334], ["O", 0.9162, 0.3014, 0.7507], ["Ti", 0.7611, 0.6041, 0.8703], ["Ti", 0.5975, 0.4176, 0.7411], ["Ti", 0.2867, 0.903, 0.8147], ["O", 0.9646, 0.7454, 0.8541], ["O", 0.0402, 0.2123, 0.9088], ["O", 0.2579, 0.8949, 0.8541], ["Ti", 0.6966, 0.2041, 0.9329], ["Ga", 0.3014, 0.475, 0.9423], ["O", 0.3135, 0.7237, 0.8138], ["Ga", 0.9816, 0.8373, 0.6672], ["N", 0.1543, 0.3261, 0.6516], ["O", 0.8171, 0.5719, 0.9041], ["O", 0.1667, 0.085, 0.7477], ["O", 0.9685, 0.1988, 0.7041]]}, "definitions": "The barrier for holes is the channel's valence edge less the insulator's, and that for electrons is the insulator's conduction edge less the channel's. By our own rule, the glass's valence edge passes over one filled level for every 20 anions, which in oxides usually puts it 0.2 to 0.7 eV under the highest, and with nitrogen can put it further. Its conduction edge passes over up to as many empty levels that are spread over fewer than ten atoms.", "run_times": ["r²SCAN and HSE06 on the channel's crystal (4 atoms): 11 s on 16 vCPUs (Intel Xeon).", "melt, quench and vibrations of the glass with PET-MAD, 6 runs (112 atoms): 2,235 to 2,760 s each on 4 vCPUs (AMD EPYC).", "r²SCAN relaxation of the glass in the DFT code, 6 runs (112 atoms): 263 to 817 s each on 16 vCPUs (Intel Xeon).", "levels of the glass in the DFT code, once with HSE06 and twice with dielectric-dependent PBE0, 6 runs (112 atoms): 540 to 1,491 s each on 16 vCPUs (Intel Xeon).", "melt and quench of the insulator on the channel with PET-MAD, 10 runs (289 atoms): 580 to 1,475 s each on 16 vCPUs (AMD EPYC, Intel Xeon).", "r²SCAN relaxation of the stack in the DFT code, 10 runs (379 atoms): 404 to 750 s each on 16 vCPUs (Intel Xeon)."]}